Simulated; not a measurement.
{"formula": "Ba2NiFe10Sn2O22", "space_group": "P-3m1", "property": "magnetic ordering temperature, exchange couplings and magnons", "method": {"name": "r²SCAN linear response, with a classical Monte Carlo", "program": "The DFT code and UppASD 6.0.2"}, "notes": ["These values belong to the calculated collinear order, which may well not be the real one, and another order would have others.", "The spins are turned slightly, with all the electrons free to relax, and the energy is mapped on E = −Σ J e·e over pairs of unit vectors, so a positive J favours parallel spins.", "The response leaves out the U with which the crystal was relaxed.", "The model leaves out anisotropy, which can hold a collinear order against a small gain.", "The Curie–Weiss temperature is much rougher than an ordering temperature, and can have the wrong sign where couplings compete.", "A coupling's neighbours are the number of such pairs that an atom of its first site has, on average.", "An element's sites are numbered as they come in the structure.", "The values leave out spin–orbit coupling.", "The remaining notes are on the crystal's structure and ground state.", "In our tests on oxides, the gap in r²SCAN with a U missed measured ones by 0.5 eV on average, and was about as often too wide as too narrow.", "r²SCAN+U can choose the wrong magnetic order, or give one to a crystal that really has none."], "caution": "Some of these results are doubtful; see the notes after them.", "values": {"curie_temperature_K": null, "mean_field_temperature_K": 760, "curie_weiss_temperature_K": -813, "model_keeps_the_order": false, "magnon_bandwidth_meV": null, "mean_spins_with_what_they_induce_μB": {"Ni": 1.84, "Fe1": 4.88, "Fe2": 4.56, "Fe3": 4.84}, "chief_couplings": [{"pair": "Fe3–Fe3", "distance_Å": 2.93, "neighbours": 2, "spins": "parallel", "J_meV": -13.4}, {"pair": "Fe3–Fe3", "distance_Å": 3.01, "neighbours": 2, "spins": "parallel", "J_meV": -5.9}, {"pair": "Ni–Fe3", "distance_Å": 3.0, "neighbours": 6, "spins": "parallel", "J_meV": 4.9}, {"pair": "Fe1–Fe3", "distance_Å": 3.41, "neighbours": 3, "spins": "opposed", "J_meV": -35.1}, {"pair": "Fe2–Fe3", "distance_Å": 3.46, "neighbours": 6, "spins": "opposed", "J_meV": -37.4}, {"pair": "Fe2–Fe3", "distance_Å": 3.54, "neighbours": 3, "spins": "opposed", "J_meV": -33.1}, {"pair": "Ni–Fe2", "distance_Å": 3.49, "neighbours": 6, "spins": "opposed", "J_meV": -22.4}, {"pair": "Fe1–Fe1", "distance_Å": 3.58, "neighbours": 1, "spins": "parallel", "J_meV": -2.1}, {"pair": "Fe1–Fe1", "distance_Å": 5.94, "neighbours": 6, "spins": "parallel", "J_meV": -4.0}]}, "structure": {"cell": {"a": 5.937, "c": 14.319}, "sites": [["Ba", "2d", "1/3", "2/3", 0.425], ["Ni", "1a", 0, 0, 0], ["Fe", "2c", 0, 0, 0.3751], ["Fe", "2d", "1/3", "2/3", 0.9534], ["Fe", "6i", 0.169, 0.831, 0.1704], ["Sn", "2d", "1/3", "2/3", 0.6802], ["O", "2c", 0, 0, 0.2408], ["O", "2d", "1/3", "2/3", 0.0879], ["O", "6i", 0.1584, 0.8416, 0.913], ["O", "6i", 0.1748, 0.8252, 0.5915], ["O", "6i", 0.4944, 0.5056, 0.2438]], "relaxed_in": "r²SCAN+U (U = 2.4 eV on Ni and 2.5 eV on Fe)", "starting_structure": "a calculated one from the Open Quantum Materials Database"}, "ground_state": {"method": "r²SCAN+U", "program": "dft", "energy_above_hull_meV_per_atom": 0, "magnetic_order": "ferrimagnetic", "kind_of_order_is_decided_in_this_method": false}, "notes_on_the_results": {"notes": ["In this calculation it is an insulator. The moments on O1 (0.20 μB), O2 (0.18 μB), O4 (0.22 μB) and O5 (0.31 μB) count as induced, and not as spins. Induced moments are by Hirshfeld's partitioning.", "All of one atom's couplings add up to: Ni +156, Fe1 +74.2, Fe2 +374, Fe3 +102 meV. In such a sum each counts as positive where it favours this order. The model fades them out between 7 and 14 Å, and each sum is of the faded ones, though the chief couplings are given whole. In the model, parallel spins lie 181 meV per spin above this order, with the structure held.", "Cooled in UppASD, the model ends in another collinear order, 0.43 meV per spin below this order. That gain is 0.6% of the cooled state's energy. In that state the Fe1–Fe1 pairs at 3.58 Å that are parallel in this order have a mean cosine of −1.00, and the Fe1–Fe3 pairs at 6.74 Å that are opposed in this order have a mean cosine of +1.00.", "In a classical Monte Carlo (UppASD) the cooled state orders at 346 K, against 760 K in mean field. Since that state isn't the collinear order that was calculated, only the mean-field figure, which is nearly the same for both, is given as a value. In a ferrimagnet the Curie–Weiss temperature describes only the susceptibility far above the transition, and says little about the transition itself.", "The response is on a k-mesh of 72 points, with a smearing of 0.05 eV.", "With the same couplings, quantum spins that all had one S would have mean-field and Curie–Weiss temperatures (S + 1)/S times as large as these classical ones. But the model's moments differ in size, and if the real spins do too, no such factor holds.", "For Cr, Mn, Fe and Ni, r²SCAN's couplings are usually too strong (judging by Alaei et al., arXiv:2504.15764). Classical spins order too low, which partly hides that in the temperature.", "The remaining notes are on the crystal's structure and ground state.", "The magnetic order is undecided, since the lowest states are too close to rank with confidence."]}, "run_times": {"this_property": ["r²SCAN single point (37 atoms, 50 k-points, spin-polarised, light settings): 11 s on 16 vCPUs (AMD EPYC).", "r²SCAN single point with exchange couplings (37 atoms, 72 k-points, spin-polarised): 11 min on 16 vCPUs (Intel Xeon).", "UppASD, classical Heisenberg Monte Carlo temperature scan with the model's ground state (11 spins and 1,557 couplings per cell, supercells of some thousands of spins): 16 min on 2 vCPUs (AMD EPYC).", "UppASD, classical Heisenberg Monte Carlo temperature scan with the model's ground state, repeated with runs 16 times as long (11 spins and 1,557 couplings per cell, supercells of some thousands of spins): 32 min on 4 vCPUs (AMD EPYC).", "Together these used 5.7 vCPU-hours."]}}